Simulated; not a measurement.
{"formula": "AgCu2SbSe4", "space_group": "I-42m", "property": "band gap", "method": {"name": "HSE06, without phonons or spin–orbit coupling, but for the values that name the coupling", "program": "dft", "known_error": "In our tests on 80 compounds of Cu or Ag, HSE06 missed the measured gap by 0.35 eV on average, and was usually too narrow."}, "notes": ["The change that spin–orbit coupling makes to the gap is from HSE06 made self-consistent with it.", "The remaining notes are on the crystal's structure and ground state.", "r²SCAN puts Cu's and Ag's filled d levels too high, so such a compound's gap is typically 0.6 to 1.1 eV too narrow, and can close."], "caution": "Some of these results are doubtful; see the notes after them.", "structure": {"cell": {"a": 5.849, "c": 11.297}, "sites": [["Ag", "2a", 0, 0, 0], ["Cu", "4d", 0, 0.5, 0.25], ["Sb", "2b", 0, 0, 0.5], ["Se", "8i", 0.245, 0.245, 0.3594]], "relaxed_in": "r²SCAN", "starting_structure": "a calculated one from the Alexandria database"}, "values": {"band_gap_eV": 0.28, "gap_type": "direct", "valence_top_at": "Γ", "conduction_bottom_at": "Γ", "least_direct_gap_eV": 0.28, "band_gap_with_spin_orbit_eV": 0.21, "least_direct_gap_with_spin_orbit_eV": 0.21}, "ground_state": {"method": "r²SCAN", "program": "dft", "energy_above_hull_meV_per_atom": 15, "band_gap_eV": 0.0, "band_gap_with_spin_orbit_eV": 0.0, "magnetic_order": "none"}, "notes_on_the_results": {"notes": ["In so narrow a gap the coupling may have inverted the bands, which this calculation doesn't check."]}, "run_times": {"this_property": ["HSE06 single point with band energies, 3 runs (8 atoms, 75 k-points): from 34 s (bands at 3 k-points) to 42 s (bands at 2 k-points) on 16 vCPUs (AMD EPYC), summing to 1.9 min.", "HSE06 single point (8 atoms, 75 k-points): 38 s on 16 vCPUs (AMD EPYC).", "HSE06+SOC single point with band energies, 3 runs (8 atoms, 75 k-points): from 2.5 min (bands at 3 k-points) to 3.0 min (bands at 2 k-points) on 32 vCPUs (AMD EPYC), summing to 8.1 min.", "Together these used 5.0 vCPU-hours."]}}